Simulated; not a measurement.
{"formula": "V2Co12P7", "space_group": "P-6", "property": "orbital make-up of the electronic states", "method": {"name": "r²SCAN, with Löwdin's projections of the states", "program": "our DFT code", "known_error": "In our tests on 61 crystals, our DFT code and VASP agreed within 0.05 eV on a centre and 1 point on a share nine times in ten, but another choice of orbitals often changes a share by 10 to 60% of itself, and typically moves a centre by 0.1 eV, or by 0.3 for an early metal's d and 0.7 for a metal's p."}, "notes": ["Our DFT code projects the states on free atoms' orbitals, made orthogonal by Löwdin's method, and our own script averages over energy, so counts and shares are approximate.", "A shell's centre is the mean energy of the middle 80% of its filled states, over all its element's atoms, and its marks are the means around their 10% and 90% points. Its count includes its share of the bonds, so a formally empty shell has one too.", "Energies are from the Fermi level, and states are counted down to −12 eV, or −17 for V 3d and P 3p. A shell may have gaps between its marks, so its centre is a mean and needn't be a level. Weight in a distant band can pull a mark far out, and the centre too.", "Densities of states are of both spins, and are converged to about 5%, except beside narrow peaks and in dips. Those at the Fermi level are averaged over about 0.1 eV, so beside a steep edge they take in its tail.", "The rest of the states lies in shells that aren't named, such as most elements' outer s, or in no orbital, as between the atoms. Most metals' empty p shells aren't projected on, so their neighbours' counts and shares take in part of that weight.", "The remaining notes are on the crystal's structure and ground state.", "r²SCAN puts the magnetic metals Cr, Fe and Co too low in energy beside many of their compounds, so one that has been made can seem unstable, most of all where that element is among its competing phases.", "r²SCAN can give a metal moments that are too large, or that the real one lacks, and can choose the wrong order."], "values": {"filled_shells": {"V 3d": {"electrons_per_atom": 4.0, "centre_eV": -1.61, "lower_mark_eV": -5.3, "upper_mark_eV": -0.2}, "Co 3d": {"electrons_per_atom": 7.9, "centre_eV": -2.45, "lower_mark_eV": -5.1, "upper_mark_eV": -0.9}, "P 3p": {"electrons_per_atom": 3.8, "centre_eV": -5.75, "lower_mark_eV": -7.7, "upper_mark_eV": -2.9}}, "states_at_the_fermi_level_per_eV_per_atom": 0.23, "mean_states_per_eV_per_atom_in_ranges_from_the_fermi_level": {"−1.5 to 0 eV": 1.08, "−0.3 to 0 eV": 0.38, "0 to 0.3 eV": 0.29, "0 to 1.5 eV": 0.56}, "shares_at_the_fermi_level_percent": {"V 3d": 50, "Co 3d": 37, "P 3p": 8, "the rest": 5}, "states_at_the_fermi_level_per_eV_per_atom_of_its_element": {"V 3d": 1.23, "Co 3d": 0.15, "P 3p": 0.053}}, "structure": {"cell": {"a": 8.757, "c": 3.493}, "sites": [["V", "1a", 0, 0, 0], ["V", "1d", "1/3", "2/3", 0.5], ["Co", "3j", 0.0956, 0.3951, 0], ["Co", "3j", 0.3892, 0.2171, 0], ["Co", "3k", 0.0549, 0.7711, 0.5], ["Co", "3k", 0.541, 0.1172, 0.5], ["P", "1e", "2/3", "1/3", 0], ["P", "3j", 0.0902, 0.6338, 0], ["P", "3k", 0.2504, 0.0447, 0.5]], "relaxed_in": "r²SCAN", "starting_structure": "a guess, made by putting other elements into another crystal's structure, and relaxing or resizing it with learned potentials"}, "ground_state": {"method": "r²SCAN", "program": "our DFT code", "energy_above_hull_meV_per_atom": 19, "magnetic_order": "ferromagnetic"}, "notes_on_the_results": {"notes": ["Within 1.5 eV of the Fermi level the density of states, per eV and atom and averaged over about 0.1 eV, is highest (1.75) at −1.00 eV. Within 1.5 eV of the Fermi level it is lowest (0.22) at +0.05 eV."]}, "run_times": {"this_property": ["Our DFT code, r²SCAN single point with density of states (21 atoms, 250 k-points, 1,539-point k-mesh for the density of states, spin-polarised): 3.5 min on 16 vCPUs (Intel Xeon)."]}}